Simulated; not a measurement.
{"formula": "CaO", "space_group": "Fm-3m", "property": "sound speeds, the Debye temperature, and rough estimates of the thermal conductivity", "method": {"name": "Christoffel's equation for sound, starting from the crystal as relaxed in vdW-DF2", "program": "VASP 6.6.1", "run_in": "vdW-DF2", "by_quantity": ["Debye temperature, longitudinal speed of sound, transverse speed of sound: vdW-DF2, from the elastic constants"], "in_general": "The elastic constants, from strained cells in the ground state's own method, give the speeds and the Debye temperature. Cahill's model gives the conductivity of a glass, and Slack's formula a rough one for the crystal, with no scattering calculated and the anharmonicity guessed from Poisson's ratio. In our test on 51 measured crystals, with r²SCAN's elastic constants, Slack's was typically off by a factor of 2.6, either way. The ground state's own program gives the stresses. Our own scripts fit the elastic constants to them, and apply the published formulas."}, "structure": {"cell": {"a": 4.877}, "sites": [["Ca", "4a", 0, 0, 0], ["O", "4b", 0.5, 0.5, 0.5]], "relaxed_in": "vdW-DF2", "starting_structure": "a measured one from the Crystallography Open Database"}, "values": {"longitudinal_sound_speed_of_a_polycrystal_in_km/s": 7.97, "shear_sound_speed_of_a_polycrystal_in_km/s": 4.81, "Debye_mean_of_the_sound_speeds_in_km/s": 5.32, "highest_sound_speed_in_any_direction_in_km/s": 7.99, "lowest_sound_speed_in_any_direction_in_km/s": 4.77, "acoustic_impedance_of_a_polycrystal_in_MRayl": 25.6, "Debye_temperature_from_the_elastic_constants_in_K": 650, "least_lattice_thermal_conductivity_at_300_K_by_Cahill's_model_in_W/(m_K)": 1.28, "lattice_thermal_conductivity_at_300_K_by_Slack's_formula_in_W/(m_K)": 72.2}, "notes_on_the_results": {"notes": ["Sound, from the elastic constants by VASP's vdW-DF2: in a polycrystal 7.97 km/s lengthwise and 4.81 in shear, from a bulk modulus of 105 GPa, a shear modulus of 74.4 GPa and a density of 3.21 g/cm³. Its acoustic impedance is 25.6 MRayl.", "The three waves' speeds in km/s are 7.93, 4.84 and 4.84 along a. Over all directions they range from 4.77 to 7.99.", "Debye temperature: 650 K, from a mean speed of 5.32 km/s, which is over the single crystal's directions and weights the slowest waves most.", "Cahill's model gives 1.28 W/(m K) at 300 K for the conductivity that its lattice would have as a glass, which is roughly the least that it could have.", "Slack's formula gives 72 W/(m K) at 300 K, for 2 atoms in the primitive cell and a Grüneisen parameter of 1.34, which is only guessed from Poisson's ratio, 0.21. No scattering of phonons was calculated."]}, "run_times": {"this_calculation": ["The learned potential PET-OMat, finite-difference Hessian to precondition DFT's relaxation, 2 runs (2 atoms): 1 s each on 4 vCPUs (AMD EPYC).", "VASP, vdW-DF2 relaxation in a fixed cell for the elastic constants, 2 runs (2 atoms, 9×9×9 k-mesh, 1 step): 21 to 26 s each on 16 vCPUs.", "Together these used 13 vCPU-minutes."]}}